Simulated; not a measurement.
{"formula": "Cd2SnSiAs4", "space_group": "I-4", "property": "point defect", "of": {"defect": "Li on Cd's site", "site": ["Cd", "2c", 0, 0.5, 0.25]}, "method": {"name": "DD-RSH-CAM supercell at one k-point, with the atoms held where r²SCAN+rVV10 left them after a search in PBEsol, and corrected for its size", "program": "VASP 6.6.1, with our DFT code for the band gap and the permittivities, and pydefect 0.10.1 for the correction", "known_error": "Four deep acceptors' levels were 0.4 to 1.2 eV deeper than measured."}, "notes": ["Charges from +1 to −1 were calculated, in a supercell of 48 atoms whose images lie 11.1 Å apart. There, at one mean-value k-point, away from Γ, VASP relaxed seven defect structures with PBEsol, and then, with r²SCAN+rVV10, the best at each charge that the defect held. A relaxation stops, often at its first step in the second functional, once it is predicted to gain under 4 meV more in the first or 8 meV in the second, and that gain is counted. One that runs out of steps may have up to 50 meV left. The size correction (after Kumagai and Oba) uses a static permittivity of 15.1 to 15.3 by axis. Of two sites it is on the one that is lowest at a charge of −1, by 0.08 eV in PBEsol. Its other charges were started only there, and on another site its levels may differ.", "Only the nearest neighbours are listed, so longer bonds may be left out.", "A shallow level's depth isn't the hybrid's own, since the model takes its mass and permittivity from the study in r²SCAN."], "caution": "Some of these results are doubtful; see the notes after them.", "values": {"host_band_gap_eV": 0.98, "stable_charges": [0, -1], "transition_levels": [{"charges": "0/-1", "above_valence_band_eV": 0.02, "below_conduction_band_eV": 0.97, "kind": "shallow acceptor"}]}, "structure": {"cell": {"a": 6, "c": 11.447}, "sites": [["Cd", "2a", 0, 0, 0], ["Cd", "2c", 0, 0.5, 0.25], ["Sn", "2b", 0, 0, 0.5], ["Si", "2d", 0, 0.5, 0.75], ["As", "8g", 0.2279, 0.2697, 0.6333]], "relaxed_in": "r²SCAN+rVV10", "starting_structure": "a calculated one, made by putting other elements into a structure from the Materials Project or the Crystallography Open Database and relaxing it with the learned potential PET-OMat"}, "ground_state": {"method": "r²SCAN+rVV10", "program": "our DFT code", "energy_above_hull_meV_per_atom": 2, "magnetic_order": "none"}, "notes_on_the_results": {"notes": ["VASP then ran DD-RSH-CAM on two of the defect's structures and on the perfect cell, with the atoms held. Those are the states that were stable in r²SCAN or might become so, and the hybrid hasn't tested any other charge. The valence-band top is the perfect cell's highest level, moved by r²SCAN's step from its k-point to the true top, and the gap of 1.0 eV is DD-RSH-CAM's by our DFT code. These values leave out spin–orbit coupling, which narrows the ground state's gap by 0.07 eV. DD-RSH-CAM's share of exact exchange falls from 100% at short range to 8% at long range, which is the inverse of the crystal's electronic permittivity, and is half way between at 0.4 Å.", "As the Fermi level rises through the gap, the defect's charge goes from 0 to −1. (0/−1) is shallow: no deeper state of its hole was found, and a hydrogen-like model with a calculated band mass of 0.28 free-electron masses binds it by roughly 0.017 eV. No positive state was found to be stable in the gap.", "Counting from the valence-band top, the study from r²SCAN+rVV10's energies, in HSE06's gap of 0.9 eV, has (0/−1) shallow, about 0.017 eV from the valence-band top by a hydrogen-like model.", "At a charge of −1, it has 4 As at 2.54 Å, where Cd had 4 As at 2.66 Å.", "In DD-RSH-CAM some of the charge is in a band at a charge of 0, so that state is left out.", "These further numbers aren't settled. A state at a charge of 0 isn't counted, since some of the charge is in a band. If it is counted, then by DD-RSH-CAM's own states, at 0 and −1, (0/−1) lies 0.04 eV above the valence-band top. The energy of so spread a hole depends on the cell. At its one k-point, the perfect crystal's highest filled level lies 0.26 eV below the valence-band top, and the hole gains up to 0.14 eV by exchange with itself.", "The remaining notes are on the crystal's structure and ground state.", "At its size, the gap in r²SCAN+rVV10 is typically 20 to 40% too narrow, by our tests, and can be under half the real one."]}, "run_times": {"this_property": ["Our DFT code, r²SCAN DFPT permittivity and Born charges with their ground state (8 atoms, 200 k-points, further k-points of its own for the field's response): 2.1 min on 16 vCPUs (AMD EPYC).", "Our DFT code, RPA@r²SCAN dielectric matrix at one q-point with its ground state (8 atoms, 4 k-points, 860 empty bands, 150 eV screening cutoff): 14 s on 16 vCPUs (AMD EPYC).", "Our DFT code, DD-RSH-CAM single point (8 atoms, 75 k-points): 59 s on 16 vCPUs (AMD EPYC).", "Our DFT code, DD-RSH-CAM's screened stand-in single point with band energies (8 atoms, 75 k-points, bands at 3 k-points): 92 s on 16 vCPUs (AMD EPYC).", "Our DFT code, r²SCAN single point, 2 runs (8 atoms): 10 s (4×4×4 k-mesh) and 17 s (200 k-points) on 4 vCPUs (AMD EPYC).", "Our DFT code, r²SCAN single point with band energies, 3 runs (8 atoms, 5×5×5 k-mesh): from 9 s (bands at 4 k-points) to 34 s (bands at 97 k-points) on 4 vCPUs (AMD EPYC), summing to 54 s.", "Our DFT code, HSE06 single point with band energies (8 atoms, 75 k-points, bands at 3 k-points): 76 s on 16 vCPUs (AMD EPYC).", "Our DFT code, r²SCAN DFPT Γ-point phonons, permittivity and Born charges with their ground state (8 atoms, 200 k-points, further k-points of its own for the field's response): 2.5 min on 16 vCPUs (AMD EPYC).", "pydefect, finite-size charge corrections, 7 runs: 2 to 3 s each on 4 vCPUs, summing to 15 s.", "Its runs, timed or not, include those on the perfect crystal, and the semilocal search for the defect's structures."]}}